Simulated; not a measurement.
{"formula": "Ba2CaAg3Sn4", "space_group": "P-4m2", "property": "orbital make-up of the electronic states", "method": {"name": "r²SCAN, with Löwdin's projections of the states", "program": "our DFT code", "known_error": "In our tests on 61 crystals, our DFT code and VASP agreed within 0.05 eV on a centre and 1 point on a share nine times in ten, but another choice of orbitals often changes a share by 10 to 60% of itself, and typically moves a centre by 0.1 eV, or by 0.3 for an early metal's d and 0.7 for a metal's p."}, "notes": ["Our DFT code projects the states on free atoms' orbitals, made orthogonal by Löwdin's method, and our own script averages over energy, so counts and shares are approximate.", "A shell's centre is the mean energy of the middle 80% of its filled states, over all its element's atoms, and its marks are the means around their 10% and 90% points. Its count includes its share of the bonds, so a formally empty shell has one too.", "Energies are from the Fermi level, and states are counted down to −12 eV, or −17 for Ba 5p, Sn 5s and Sn 5p. A shell may have gaps between its marks, so its centre is a mean and needn't be a level. Weight in a distant band can pull a mark far out, and the centre too.", "Densities of states are of both spins, and are converged to about 5%, except beside narrow peaks and in dips. Those at the Fermi level are averaged over about 0.1 eV, so beside a steep edge they take in its tail.", "The rest of the states lies in shells that aren't named, such as most elements' outer s, or in no orbital, as between the atoms. Most metals' empty p shells aren't projected on, so their neighbours' counts and shares take in part of that weight.", "The empty d shells of Ba and Ca are projected on for the shares, and not for the counts.", "The d shells of Ba and Ca are wide enough to take in part of the neighbours' states, so their weight at the Fermi level can be too high.", "These states are calculated without spin–orbit coupling, which would split Ba 5p and Sn 5p."], "structure": {"cell": {"a": 4.783, "c": 12.647}, "sites": [["Ba", "2g", 0, 0.5, 0.2646], ["Ca", "1a", 0, 0, 0], ["Ag", "1b", 0.5, 0.5, 0], ["Ag", "2g", 0, 0.5, 0.6276], ["Sn", "1c", 0.5, 0.5, 0.5], ["Sn", "1d", 0, 0, 0.5], ["Sn", "2g", 0, 0.5, 0.847]], "relaxed_in": "r²SCAN", "starting_structure": "a calculated one from the Alexandria database"}, "values": {"filled_shells": {"Ba 5p": {"electrons_per_atom": 6.0, "centre_eV": -13.59, "lower_mark_eV": -13.7, "upper_mark_eV": -13.4}, "Ag 4d": {"electrons_per_atom": 9.8, "centre_eV": -4.74, "lower_mark_eV": -5.4, "upper_mark_eV": -4.0}, "Sn 5s": {"electrons_per_atom": 1.7, "centre_eV": -6.88, "lower_mark_eV": -8.7, "upper_mark_eV": -2.7}, "Sn 5p": {"electrons_per_atom": 3.4, "centre_eV": -1.72, "lower_mark_eV": -5.3, "upper_mark_eV": -0.3}}, "states_at_the_fermi_level_per_eV_per_atom": 0.61, "mean_states_per_eV_per_atom_in_ranges_from_the_fermi_level": {"−1.5 to 0 eV": 0.66, "−0.3 to 0 eV": 0.69, "0 to 0.3 eV": 0.49, "0 to 1.5 eV": 0.27}, "shares_at_the_fermi_level_percent": {"Sn 5p": 63, "Ba 5d": 15, "Ca 3d": 8, "Ag 4d": 5, "Sn 5s": 2, "the rest": 6}, "states_at_the_fermi_level_per_eV_per_atom_of_its_element": {"Ba 5d": 0.47, "Ca 3d": 0.51, "Ag 4d": 0.099, "Sn 5s": 0.038, "Sn 5p": 0.97}}, "ground_state": {"method": "r²SCAN", "program": "our DFT code", "energy_above_hull_meV_per_atom": 110, "magnetic_order": "none"}, "notes_on_the_results": {"notes": ["Within 1.5 eV of the Fermi level the density of states, per eV and atom and averaged over about 0.1 eV, is highest (0.76) at −0.75 eV. It stays above half of that from −1.93 to +0.53 eV, which reaches beyond those 1.5 eV. Within 1.5 eV of the Fermi level it is lowest (0.070) at +0.75 eV."]}, "run_times": {"this_property": ["Our DFT code, r²SCAN single point with density of states, 2 runs (10 atoms, 192 k-points, 1,176-point k-mesh for the density of states): 56 to 69 s each on 16 vCPUs (Intel Xeon).", "Of these, the runs added for the analysis of the shells (methods run: r²SCAN) used 18 vCPU-minutes.", "Of these, the runs added for the analysis of the Fermi level (methods run: r²SCAN) used 15 vCPU-minutes.", "A calculation may also rest on runs that weren't added for it."]}}